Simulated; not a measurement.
{"formula": "RhAg2Zn5", "space_group": "I4/mmm", "property": "relaxed structure and formation energy", "method": {"name": "r²SCAN", "program": "dft", "known_error": "On alloys and other crystals with few anions or none in our tests, it missed measured formation enthalpies by 0.05 eV per atom and volumes by 1.5% on average. Its competing phases and elements may have used any of our builds. Put on one zero, their energies agreed within 0.13 meV per atom in nine of ten, but about one magnetic run in fifty ended in another state."}, "notes": ["A learned potential took the relaxation's first steps, and DFT finished it. No distortion of lower symmetry was looked for, except any that an order of spins or orbitals brings, so the crystal may be unstable against one.", "The hull is built from a list of measured and predicted phases of these elements, in the same method. Most of those were relaxed by a learned potential and then loosely by DFT, which in a few left the potential's cell as it was.", "In our tests the cohesive energies of 22 transition metals missed by 0.4 eV per atom on average, and a compound carries its elements' errors in proportion.", "The states at the Fermi level are averaged over about 0.1 eV.", "A label such as Zn1 counts that element's sites, in the structure's order.", "The formation energy is relative to fcc Rh, fcc Ag and hcp Zn.", "Our list of phases has no other structure of this formula, so none was compared."], "structure": {"cell": {"a": 3.942, "c": 14.929}, "sites": [["Rh", "2a", 0, 0, 0], ["Ag", "4e", 0, 0, 0.2434], ["Zn", "2b", 0, 0, 0.5], ["Zn", "8g", 0, 0.5, 0.1177]], "relaxed_in": "r²SCAN", "before_relaxation": {"source": "a calculated one from the Alexandria database", "space_group": "I4/mmm", "cell": {"a": 4.009, "c": 15.03}, "sites": [["Rh", "2a", 0, 0, 0], ["Ag", "4e", 0, 0, 0.2423], ["Zn", "2b", 0, 0, 0.5], ["Zn", "8g", 0, 0.5, 0.1173]]}}, "values": {"formation_energy_eV_per_atom": -0.194, "energy_above_hull_meV_per_atom": 25, "cohesive_energy_eV_per_atom": 2.51, "band_gap_eV": 0.0, "states_at_fermi_level_per_eV_per_atom": 0.27, "unenhanced_sommerfeld_coefficient_mJ_per_K2_per_mol_of_atoms": 0.63, "density_g_per_cm3": 9.24, "volume_Å3_per_atom": 14.5, "magnetic_order": "none", "dimensions_of_bonding": 3, "is_polar": false, "nearest_neighbours_Å": {"Rh–Zn": 2.64, "Zn–Zn": 2.64, "Ag–Zn": 2.72}, "neighbours": {"Rh": "12 Zn (8 at 2.64 and 4 at 2.79 Å) [cuboctahedron]", "Ag": "8 Zn (4 at 2.72 and 4 at 2.86 Å) and 4 Ag at 2.79 Å [cuboctahedron]", "Zn1": "8 Zn at 2.64 Å and 4 Rh at 2.79 Å [cuboctahedron]", "Zn2": "2 Rh at 2.64 Å, 6 Zn (2 at 2.64 and 4 at 2.79 Å) and 4 Ag (2 at 2.72 and 2 at 2.86 Å) [cuboctahedron]"}, "shortest_distances_of_other_pairs_Å": {"Rh–Ag": 3.63, "Rh–Rh": 3.94}, "lowest_mixture_of_other_formulas": [{"formula": "Ag2Zn", "space_group": "P-62m", "share_of_atoms": 0.375, "formation_energy_eV_per_atom": -0.038, "structure_is_from": "Alexandria"}, {"formula": "Rh2Zn11", "space_group": "I-43m", "share_of_atoms": 0.325, "formation_energy_eV_per_atom": -0.275, "structure_is_from": "the Materials Project"}, {"formula": "RhZn3", "space_group": "I4/mmm", "share_of_atoms": 0.3, "formation_energy_eV_per_atom": -0.386, "structure_is_from": "Alexandria"}], "energy_above_that_mixture_meV_per_atom": 25}, "notes_on_the_results": {"notes": ["No lower state came from starting with parallel or opposed spins."]}, "run_times": {"relaxation_and_ground_state": ["The learned potential PET-MAD, first guess at the structure, which DFT may not use (8 atoms): 12 s on 4 vCPUs (AMD EPYC).", "r²SCAN single point, 9 runs: from 7 s (8 atoms, 392 k-points, light settings) to 22 s (16 atoms, 196 k-points, spin-polarised, light settings) on 4 vCPUs (AMD EPYC), summing to 1.7 min.", "r²SCAN single point, 2 runs (16 atoms, spin-polarised, light settings): 14 s (200 k-points) and 20 s (288 k-points) on 16 vCPUs (AMD EPYC).", "r²SCAN relaxation (8 atoms, 400 k-points, 6 steps): 24 s on 4 vCPUs (AMD EPYC).", "r²SCAN single point with band energies (8 atoms, 400 k-points, bands at 172 k-points): 19 s on 4 vCPUs (AMD EPYC).", "Together these used 20 vCPU-minutes."]}}